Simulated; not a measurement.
{"material": "amorphous SiO₂/largely crystalline HfO₂ with an oxide layer of 50% Ga and 50% Nb", "family": "dipole layers between amorphous silica and largely crystalline hafnia", "design": {"dopant": "Ga", "codopant": "Nb", "share": 50}, "added_cations_1e14_per_cm2": {"Ga": 3.63, "Nb": 3.63}, "method": "Learned potentials made this structure. NEP89 quenched the two films, and PET-MAD relaxed them, and then, with every mass set to 25 u, melted the middle of the stack at 5000 K, held it at 3200 K for 4.5 ps, cooled it to 1400 K in 9 ps and then to 100 K, and relaxed it. r²SCAN at 500 eV (PAW, Γ point, dipole correction) then relaxed it for up to 12 steps, towards 0.12 eV/Å. Atoms tagged 0 stayed where the potentials put them, and those tagged 2 moved as one body. The undoped stacks' and crystalline oxides' values were calculated beforehand in the DFT code, with the same PAW files. A threshold shift is the vacuum step of a blank, which is the same stack with a layer of HfO₂, less this stack's.", "check_against_measurements": "This method missed its check: for six elements, differences between mean shifts were 0.32 V off, where 0.25 was allowed and predicting no change gives 0.44. That supports a large change's direction, and not its size. The other quantities are unchecked. No measured shift was compared for Ga. No measured shift was compared for Nb.", "limits": "There is no silicon channel, gate metal or fixed charge, and the layer was put at the interface by hand. The potentials have no explicit long-range electrostatics. PET-MAD's energies favour large dipoles more than r²SCAN's do, so it probably exaggerates differences between layers. The slab's free faces can set its gap. The melt's height is fixed by an assumed volume for each oxide, which the added thickness mostly repeats.", "note": "This is one small glass. Its step scatters from glass to glass by 0.6 to 1.2 V, depending on the layer, so only the mean of many is a prediction. A state's shares are as the DFT code divides it among the atoms, and another division would give other shares.", "zero_of_the_shifts": "The blank only adds HfO₂ to HfO₂, which should shift nothing, yet its vacuum step lies 0.26 ± 0.05 V from that of the stack with no layer, for an unknown cause. So the zero of these shifts is unsure by about that much, and those from the blank were mostly more negative than the measured ones. This layer's mean shift is negative from the blank and positive from the stack with no layer, so the calculation doesn't show which way it moves a threshold.", "threshold_shift_of_all_cells_V": {"mean": -0.053, "standard_error": 0.07, "cells": 127, "mean_from_the_stack_with_no_layer": 0.209}, "r2SCAN": {"vacuum_step_hafnia_less_silica_eV": -1.671, "slab_gap_eV": 3.077, "highest_filled_state_shares": {"O": 0.94, "Si": 0.01, "Hf": 0.0, "Ga": 0.04, "Nb": 0.0}, "lowest_empty_state_shares": {"O": 0.3, "Si": 0.0, "Hf": 0.04, "Ga": 0.0, "Nb": 0.65}, "threshold_shift_V": -0.333, "largest_force_left_eV_per_angstrom": 0.522, "dopants": {"Ga": {"effective_coordination_number": 4.07, "oxygen_bond_angstrom": 1.878, "share_of_its_oxygens_on_Si": 0.25, "share_of_its_oxygens_on_Hf": 0.69}, "Nb": {"effective_coordination_number": 5.08, "oxygen_bond_angstrom": 1.956, "share_of_its_oxygens_on_Si": 0.11, "share_of_its_oxygens_on_Hf": 0.74}}, "Si_O_Si_bridges": 43, "oxygens_on_one_Si": 10, "O_O_bonds": 0}, "structure_from_the_learned_potentials": {"cell_angstrom": [10.5, 10.5, 30.0], "elements": "O O Si O Si Si Si O O O O Si O O O O O O O Si O Si O Si O Si Si O O Si O Si O O O O O Si O O Si O Si Si O O Si O O O O Si Si O O O Si O Si O O O O O O O O Si O Si Si O Hf O O Hf O Hf O O Hf O Hf O O O O O Hf Hf O O Hf O O O O Hf O O Hf O O O O O O O Hf Hf O O O O Hf O Hf O Hf Hf O O Hf Hf Hf O O Hf O O Hf O Hf O O O O Hf O Hf O O O O Ga O O O O O Ga O O Nb Ga O O O O O Nb Ga O O Nb Nb O O", "tags": "011100011011011010010101011011011011110001000101111110110001100010011101221111111222212112211211212112111122122121222221122211212222211122112121111111111111111111111111", "positions_angstrom": [[1.367, 3.552, 9.318], [2.198, 5.259, 10.997], [6.931, 4.787, 9.858], [4.892, 4.309, 12.822], [2.68, 0.043, 7.523], [1.785, 3.06, 7.822], [7.221, 2.867, 6.207], [4.891, 1.591, 12.735], [8.944, 9.054, 11.185], [1.906, 1.447, 7.755], [6.698, 10.335, 11.882], [3.76, 7.865, 12.515], [5.672, 4.278, 8.91], [0.807, 9.225, 12.375], [2.846, 10.455, 17.398], [3.459, 10.0, 8.869], [5.142, 5.818, 17.077], [0.466, 3.497, 6.897], [2.461, 7.602, 8.849], [1.475, 2.223, 13.049], [6.526, 1.433, 5.806], [4.751, 7.433, 16.827], [8.234, 2.994, 7.559], [7.898, 10.233, 10.758], [9.153, 5.465, 6.829], [5.838, 5.605, 12.731], [8.253, 2.634, 11.555], [6.089, 9.77, 7.04], [8.694, 1.186, 10.869], [6.351, 0.959, 13.031], [8.081, 5.749, 9.148], [0.011, 8.682, 11.072], [0.962, 2.971, 11.714], [5.876, 3.805, 6.42], [2.138, 0.877, 12.413], [0.33, 7.081, 11.167], [6.488, 5.585, 11.23], [2.04, 3.677, 10.747], [10.291, 7.312, 8.142], [7.688, 7.738, 7.617], [4.943, 3.433, 7.731], [8.278, 9.454, 17.219], [8.811, 6.591, 7.95], [9.366, 3.856, 6.677], [3.839, 0.305, 6.375], [3.807, 8.314, 10.976], [5.399, 0.698, 6.772], [3.501, 3.015, 11.005], [9.38, 4.374, 14.863], [8.985, 6.406, 13.208], [5.074, 7.039, 12.896], [1.37, 6.164, 12.029], [9.599, 4.922, 13.317], [5.242, 8.067, 8.83], [0.682, 5.201, 13.13], [0.288, 1.982, 14.079], [3.756, 8.474, 9.401], [8.5, 3.417, 5.287], [6.584, 8.789, 8.207], [7.519, 3.365, 10.332], [10.435, 4.432, 18.984], [1.533, 9.385, 7.227], [3.312, 3.668, 7.52], [7.314, 9.8, 9.256], [6.404, 0.544, 14.608], [0.505, 9.265, 9.619], [5.182, 1.82, 7.962], [1.992, 9.991, 13.163], [9.107, 3.856, 12.222], [4.074, 2.96, 12.548], [1.046, 8.33, 8.405], [2.451, 6.999, 12.862], [8.37, 9.546, 23.178], [4.872, 0.481, 24.705], [6.703, 5.516, 14.113], [2.063, 9.023, 16.212], [1.224, 9.28, 21.086], [5.01, 5.439, 19.247], [6.736, 6.628, 19.05], [6.127, 7.805, 16.033], [10.37, 2.927, 20.501], [10.117, 5.413, 22.897], [1.365, 4.294, 23.182], [3.12, 0.158, 22.894], [3.118, 5.405, 22.887], [8.227, 9.175, 14.368], [10.12, 0.163, 22.886], [8.422, 6.742, 20.915], [8.338, 5.351, 19.413], [6.619, 6.881, 24.279], [1.367, 0.48, 24.707], [10.077, 9.316, 19.083], [4.777, 10.273, 18.663], [1.365, 2.922, 24.656], [0.895, 5.415, 16.727], [8.403, 9.265, 21.017], [4.864, 2.923, 24.66], [6.962, 5.563, 16.035], [3.117, 2.879, 22.7], [6.611, 9.561, 19.251], [6.473, 2.531, 20.426], [8.366, 5.733, 24.713], [8.015, 1.386, 20.824], [2.986, 5.286, 18.728], [0.201, 8.069, 15.546], [4.47, 8.118, 18.278], [10.118, 8.136, 22.699], [6.618, 8.134, 22.696], [6.599, 8.024, 20.578], [10.119, 6.883, 24.284], [4.868, 5.732, 24.701], [4.721, 6.752, 20.683], [10.12, 2.887, 22.699], [8.602, 3.998, 20.922], [3.119, 6.878, 24.275], [3.118, 8.131, 22.691], [10.12, 1.63, 24.28], [6.62, 0.162, 22.888], [6.619, 1.628, 24.284], [1.323, 0.153, 18.926], [10.097, 1.361, 19.258], [8.37, 0.48, 24.706], [1.368, 9.545, 23.178], [3.119, 1.628, 24.284], [10.078, 7.968, 20.636], [4.628, 3.938, 20.85], [8.368, 8.175, 24.652], [3.141, 8.175, 20.662], [4.868, 8.173, 24.649], [8.37, 2.922, 24.654], [4.868, 4.29, 23.181], [6.619, 5.409, 22.89], [8.369, 4.297, 23.184], [1.465, 4.017, 21.122], [6.42, 3.448, 16.103], [9.697, 6.875, 18.685], [1.371, 8.173, 24.65], [4.87, 9.544, 23.178], [4.912, 9.211, 21.108], [8.392, 0.143, 19.336], [1.371, 5.732, 24.708], [0.339, 10.213, 16.969], [6.614, 2.883, 22.703], [4.94, 1.451, 19.804], [0.027, 1.06, 15.642], [8.378, 4.63, 17.381], [8.582, 6.92, 16.189], [3.505, 7.718, 15.866], [3.033, 9.853, 19.664], [6.582, 4.162, 19.26], [3.047, 2.941, 20.792], [1.402, 7.804, 17.831], [7.318, 1.703, 18.346], [9.724, 8.286, 17.227], [6.946, 9.435, 15.626], [8.666, 1.481, 15.89], [1.393, 6.83, 20.345], [1.875, 1.848, 19.942], [2.805, 3.016, 13.583], [0.449, 2.549, 16.772], [1.298, 5.977, 18.591], [9.134, 7.666, 14.461], [3.442, 9.247, 13.309], [5.758, 0.157, 16.885], [10.083, 4.136, 16.602], [6.95, 1.734, 16.449], [7.366, 2.205, 12.836], [1.547, 10.253, 14.699]]}, "structure_after_r2SCAN": {"cell_angstrom": [10.5, 10.5, 30.0], "elements": "O O Si O Si Si Si O O O O Si O O O O O O O Si O Si O Si O Si Si O O Si O Si O O O O O Si O O Si O Si Si O O Si O O O O Si Si O O O Si O Si O O O O O O O O Si O Si Si O Hf O O Hf O Hf O O Hf O Hf O O O O O Hf Hf O O Hf O O O O Hf O O Hf O O O O O O O Hf Hf O O O O Hf O Hf O Hf Hf O O Hf Hf Hf O O Hf O O Hf O Hf O O O O Hf O Hf O O O O Ga O O O O O Ga O O Nb Ga O O O O O Nb Ga O O Nb Nb O O", "tags": "011100011011011010010101011011011011110001000101111110110001100010011101221111111222212112211211212112111122122121222221122211212222211122112121111111111111111111111111", "positions_angstrom": [[1.367, 3.552, 9.318], [2.16, 5.196, 11.043], [6.933, 4.778, 9.832], [4.866, 4.347, 12.606], [2.68, 0.043, 7.523], [1.785, 3.06, 7.822], [7.221, 2.867, 6.207], [4.947, 1.637, 12.729], [8.948, 9.05, 11.202], [1.906, 1.447, 7.755], [6.719, 10.381, 11.822], [3.744, 7.843, 12.512], [5.672, 4.278, 8.91], [0.858, 9.293, 12.281], [2.862, 9.71, 17.257], [3.459, 10.0, 8.869], [4.879, 5.097, 16.877], [0.466, 3.497, 6.897], [2.461, 7.602, 8.849], [1.552, 2.322, 13.231], [6.526, 1.433, 5.806], [4.476, 6.702, 16.77], [8.234, 2.994, 7.559], [7.917, 10.222, 10.722], [9.153, 5.465, 6.829], [5.842, 5.605, 12.666], [8.276, 2.596, 11.38], [6.089, 9.77, 7.04], [8.745, 1.153, 10.742], [6.413, 1.007, 12.969], [8.081, 5.749, 9.148], [0.011, 8.679, 11.055], [0.998, 2.915, 11.827], [5.876, 3.805, 6.42], [2.191, 0.929, 12.702], [0.335, 7.09, 11.164], [6.541, 5.603, 11.195], [2.004, 3.616, 10.77], [10.291, 7.312, 8.142], [7.688, 7.738, 7.617], [4.943, 3.433, 7.731], [8.226, 8.991, 17.033], [8.811, 6.591, 7.95], [9.366, 3.856, 6.677], [3.839, 0.305, 6.375], [3.768, 8.36, 10.99], [5.399, 0.698, 6.772], [3.449, 2.914, 10.981], [9.142, 4.118, 14.506], [8.77, 6.248, 12.926], [5.075, 7.034, 12.851], [1.336, 6.145, 12.033], [9.5, 4.827, 13.084], [5.242, 8.067, 8.83], [0.575, 5.234, 13.123], [0.48, 2.138, 14.429], [3.756, 8.474, 9.401], [8.5, 3.417, 5.287], [6.584, 8.789, 8.207], [7.429, 3.299, 10.231], [10.303, 3.846, 18.963], [1.533, 9.385, 7.227], [3.312, 3.668, 7.52], [7.314, 9.8, 9.256], [6.525, 0.539, 14.506], [0.505, 9.265, 9.619], [5.182, 1.82, 7.962], [1.977, 9.956, 13.212], [9.216, 3.822, 11.862], [4.095, 2.971, 12.491], [1.046, 8.33, 8.405], [2.43, 6.978, 12.853], [8.237, 8.783, 22.942], [4.739, -0.281, 24.469], [6.6, 5.353, 14.088], [1.926, 8.462, 16.039], [1.035, 8.614, 20.819], [4.847, 4.731, 19.021], [6.62, 5.917, 18.729], [5.934, 7.18, 16.221], [10.292, 2.244, 20.309], [9.984, 4.651, 22.66], [1.232, 3.532, 22.946], [2.987, -0.605, 22.658], [2.985, 4.643, 22.651], [7.536, 8.625, 14.243], [9.987, -0.6, 22.65], [8.284, 5.958, 20.688], [8.217, 4.62, 19.174], [6.487, 6.119, 24.042], [1.235, -0.283, 24.47], [9.873, 8.601, 18.906], [4.637, 9.651, 18.521], [1.232, 2.159, 24.42], [0.632, 4.781, 16.491], [8.236, 8.491, 20.789], [4.732, 2.161, 24.424], [6.838, 5.105, 15.991], [2.984, 2.117, 22.464], [6.45, 8.785, 18.958], [6.388, 1.865, 20.172], [8.234, 4.971, 24.476], [7.707, 0.55, 20.68], [2.781, 4.535, 18.524], [-0.067, 7.761, 15.262], [4.127, 7.227, 18.279], [9.985, 7.374, 22.463], [6.486, 7.372, 22.459], [6.476, 7.27, 20.332], [9.986, 6.121, 24.048], [4.736, 4.97, 24.465], [4.665, 5.99, 20.522], [9.987, 2.124, 22.462], [8.396, 3.175, 20.662], [2.987, 6.116, 24.039], [2.986, 7.368, 22.455], [9.988, 0.867, 24.044], [6.488, -0.6, 22.652], [6.487, 0.865, 24.048], [1.164, -0.616, 18.917], [9.944, 0.586, 19.263], [8.237, -0.282, 24.47], [1.236, 8.782, 22.941], [2.986, 0.866, 24.048], [9.931, 7.22, 20.399], [4.525, 3.231, 20.638], [8.236, 7.413, 24.416], [3.073, 7.402, 20.374], [4.735, 7.411, 24.413], [8.238, 2.159, 24.418], [4.736, 3.528, 22.945], [6.487, 4.647, 22.654], [8.236, 3.534, 22.948], [1.399, 3.293, 20.913], [6.354, 2.983, 15.993], [9.567, 6.2, 18.464], [1.238, 7.411, 24.414], [4.737, 8.782, 22.942], [4.828, 8.478, 20.863], [8.205, -0.563, 19.154], [1.238, 4.97, 24.472], [0.314, 9.681, 16.96], [6.481, 2.121, 22.467], [4.75, 0.829, 19.574], [0.224, 0.659, 15.76], [8.432, 4.062, 17.086], [8.428, 6.486, 16.037], [3.347, 7.124, 15.724], [2.947, 9.173, 19.557], [6.447, 3.498, 18.97], [2.974, 2.194, 20.557], [1.173, 7.229, 17.529], [7.209, 1.072, 18.211], [9.631, 7.688, 17.05], [6.72, 8.831, 15.842], [8.798, 1.38, 15.857], [1.286, 6.195, 20.038], [1.745, 1.15, 19.74], [2.904, 3.137, 13.612], [0.513, 2.072, 16.925], [1.086, 5.215, 18.334], [8.793, 7.369, 14.297], [3.404, 9.177, 13.398], [5.674, -0.365, 16.688], [9.94, 3.376, 16.096], [6.96, 1.305, 16.26], [7.467, 2.217, 12.73], [1.383, 10.022, 14.725]]}, "run_times": ["melt and quench of 2 cells with the learned potential PET-MAD, 64 runs (168 atoms): 3,096 to 5,842 s each on 4 vCPUs (AMD EPYC, Intel Xeon).", "r²SCAN relaxation, 127 runs (168 atoms): 116 to 860 s each on 16 vCPUs (AMD EPYC, Intel Xeon).", "HSE06 single point, 4 runs (168 atoms): 423 to 811 s each on 16 vCPUs (AMD EPYC, Intel Xeon)."]}